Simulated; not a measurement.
{"formula": "LaHfN2", "space_group": "R-3m", "property": "orbital make-up of the electronic states", "method": {"name": "r²SCAN, with Löwdin's projections of the states", "program": "our DFT code", "known_error": "In our tests on 61 crystals, our DFT code and VASP agreed within 0.05 eV on a centre and 1 point on a share nine times in ten, but another choice of orbitals often changes a share by 10 to 60% of itself, and typically moves a centre by 0.1 eV, or by 0.3 for an early metal's d and 0.7 for a metal's p."}, "notes": ["Our DFT code projects the states on free atoms' orbitals, made orthogonal by Löwdin's method, and our own script averages over energy, so counts and shares are approximate.", "A shell's centre is the mean energy of the middle 80% of its filled states, over all its element's atoms, and its marks are the means around their 10% and 90% points. Its count includes its share of the bonds, so a formally empty shell has one too.", "What a shell has below the lowest energy that is counted, as in the 2s bands of N, O and F, is left out, so its count can be short.", "Energies are from the Fermi level, and states are counted down to −12 eV. A shell may have gaps between its marks, so its centre is a mean and needn't be a level. Weight in a distant band can pull a mark far out, and the centre too.", "Densities of states are of both spins, and are converged to about 5%, except beside narrow peaks and in dips. Those at the Fermi level are averaged over about 0.1 eV, so beside a steep edge they take in its tail.", "The rest of the states lies in shells that aren't named, such as most elements' outer s, or in no orbital, as between the atoms. Most metals' empty p shells aren't projected on, so their neighbours' counts and shares take in part of that weight.", "The d shell of La is wide enough to take in part of the neighbours' states, so its weight in the filled states and at the Fermi level can be too high.", "The f shell of La is empty in the free atom, so its count is mixed in from other states, and its weight in the filled states and at the Fermi level depends much on the projection.", "These states are calculated without spin–orbit coupling, which would split Hf 5d."], "values": {"filled_shells": {"La 5d": {"electrons_per_atom": 1.7, "centre_eV": -2.91, "lower_mark_eV": -5.3, "upper_mark_eV": -0.3}, "La 4f": {"electrons_per_atom": 0.2, "centre_eV": -2.57, "lower_mark_eV": -4.8, "upper_mark_eV": -0.3}, "Hf 5d": {"electrons_per_atom": 2.0, "centre_eV": -4.01, "lower_mark_eV": -5.4, "upper_mark_eV": -1.7}, "N 2p": {"electrons_per_atom": 4.1, "centre_eV": -3.75, "lower_mark_eV": -5.3, "upper_mark_eV": -2.5}}, "states_at_the_fermi_level_per_eV_per_atom": 0.27, "mean_states_per_eV_per_atom_in_ranges_from_the_fermi_level": {"−1.5 to 0 eV": 0.16, "−0.3 to 0 eV": 0.26, "0 to 0.3 eV": 0.27, "0 to 1.5 eV": 0.31}, "shares_at_the_fermi_level_percent": {"La 5d": 54, "Hf 5d": 18, "N 2p": 15, "La 4f": 10, "the rest": 3}, "states_at_the_fermi_level_per_eV_per_atom_of_its_element": {"La 5d": 0.58, "La 4f": 0.1, "Hf 5d": 0.19, "N 2p": 0.079}}, "structure": {"cell": {"a": 3.343, "c": 17.75}, "sites": [["La", "3a", 0, 0, 0], ["Hf", "3b", 0, 0, 0.5], ["N", "6c", 0, 0, 0.2332]], "relaxed_in": "r²SCAN", "starting_structure": "a calculated one, made by putting other elements into a structure from the Materials Project or the Crystallography Open Database and relaxing it with the learned potential PET-OMat"}, "ground_state": {"method": "r²SCAN", "program": "our DFT code", "energy_above_hull_meV_per_atom": 0, "magnetic_order": "none"}, "notes_on_the_results": {"notes": ["Within 1.5 eV of the Fermi level the density of states, per eV and atom and averaged over about 0.1 eV, is highest (0.41) at +1.35 eV. Within 1.5 eV of the Fermi level it is lowest (0.057) at the lower end of that range."]}, "run_times": {"this_property": ["Our DFT code, r²SCAN single point with density of states (4 atoms, 12×12×12 k-mesh, 23×23×23 k-mesh for the density of states): 14 s on 16 vCPUs (AMD EPYC)."]}}